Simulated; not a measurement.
{"film": "amorphous In–Zn oxide (In:Zn = 5:1)", "defect": "one added H", "series": "Added H atoms in amorphous In–Zn oxide (In:Zn = 5:1), from site to site", "method": "Plane-wave PAW DFT in our DFT code, at the one k-point (¼, ¼, ¼) and at the film's own fixed lattice. r²SCAN found the structures, with the middle of a smooth cutoff at 330 eV in the searches and then at 540 eV. HSE06, DD-PBE0 and HISS are single points at those structures, at 510 eV. DD-PBE0 has 1/ε∞ = 0.244 of exact exchange, by the film's calculated ε∞, and HISS is a double range-separated hybrid. An even number of electrons was relaxed without spin, and then tested for a lower magnetic state in r²SCAN, but in the hybrids only at saddles with a narrow gap. \"HSE06, relaxed\" is no single point, but has each structure converged again in HSE06. At each charge DFT relaxed starting structures about the site, and for a full shell that stayed there a learned potential proposed more. The lowest form at the site was taken, which needn't be the lowest in the cell. Where hops were searched, it then settled, step by step, into any lower minimum that it reaches with its electrons kept, either over less than 0.2 eV or, if that minimum is no hop away, by a way no higher than its lowest hop. Values are for the settled form unless they say otherwise. H was searched throughout one sphere, of radius 3.5 Å about an O, so its forms lie at different places. At +1 it's a hydroxyl. At −1 it was searched as H⁻ on metal, and separately as a hydroxyl beside two electrons that metals trap within 4.2 Å of the H, and a level takes the lower of those in each method unless it says otherwise. That second search mostly began by drawing two metals together as the O between them made way. It had no learned potential, hops or settling, so how fast its form arises is unknown, and charge 0 wasn't started from it. A formation energy has the Fermi level at the conduction edge, counts O from ½O₂ and H from ½H₂ at rest, and has Kumagai and Oba's correction for a charge's images. A level (q/q′) is the Fermi level at which those charges tie. Levels are counted from the same method's conduction edge in the perfect cell, with its atoms at rest, so a negative one is in the gap and a positive one in the band. That edge is at Γ, from a 2×2×2 mesh. Electrons that spread over more than a quarter of the atoms are the band's, and give no value. Atoms' shares and charges, lengths and harmonic wavenumbers are r²SCAN's. A free energy adds the ideal gas and three modes for each atom that comes or goes, and no other change in the film's vibrations or edges. To see whether the glass itself had relaxed, each full shell's form was undone, with any missing O put back in the best of up to 25 holes. A form one hop away wasn't, and may include such a gain. It's the end of one of the lowest few hops, and others may end lower. In, Ga and Zn count as bonded to O within 2.65, 2.35 and 2.5 Å, and to H within 2.45, 2.2 and 2.25. A bond to O is broken or made if it passes that by 0.15 Å on both sides. Coordinates are in Å from the O, the vacant site, the H or the middle of two H.", "film's_making": "The film is modelled by 7 cubic, periodic and stoichiometric cells of 174 atoms, with no surface and no hydrogen of their own. A learned potential cooled each from a melt, at 30 K/ps from 1,900 to 700 K, at no pressure. Most compositions were cooled more slowly, but those like this one then tend to crystallise. 1 more of this film's cells was dropped for beginning to crystallise. r²SCAN relaxed the cells to zero pressure, though a cube keeps a shear stress of about 1 GPa, and aged them: it put a vacancy (neutral, and +2) or a proton at each O, or a hydride beside each metal atom, relaxed, undid that and relaxed again, and kept any form that was over 0.04 eV lower with no O–O or metal–metal bond. A wider search can still find lower ones. A sputtered or ALD film isn't made so, and its structure may differ.", "known_errors": "At 34 sites r²SCAN's search was repeated with twice the effort and another seed. Of their 60 forms, 49 kept their energy within 0.05 eV. Seven came out lower, by up to 0.4 eV (about 30% of r²SCAN's gap), and four higher, by up to 0.75. Forms in five compositions were relaxed again in cells eight times as large, in r²SCAN at the lower cutoff and with no new search. Some bare vacancies then gave their electrons to the band, and fell by 0.4 to 1.5 eV (30% of r²SCAN's gap or more), so the small cell can hold forms that a film wouldn't. They were all three neutral ones whose filled level lay within 0.3 eV of the conduction edge, three of 13 from there to 0.7, and seven of nine at +1 within 0.6, but none of 13 deeper forms. With electrons kept at the defect, 39 levels moved by 0.05 eV (root mean square; 4% of that gap), and 81 formation energies by 0.06, but 20 others, in which more than five atoms move over 0.5 Å, by 0.18 (15%). At the same structures, 16 r²SCAN levels differed in VASP by 0.04 eV, and 40 formation energies by 0.07 (root mean squares; 3 and 5% of the gap). From each method's conduction edge, 29 levels lay on average 0.57 eV higher in r²SCAN than in the RPA with G₀W₀'s edge, and 0.40 higher in HSE06 (19 and 14% of G₀W₀'s gap). DD-PBE0's and HISS's differed from the RPA's by 2 and 5% of it (root mean squares), though their gaps are 17% wider. Those tests were made before the hydroxyl was searched at −1. With about twice the starts its energy stayed within 0.05 eV at 17 of 24 sites, fell at six, by up to 0.3 eV (about 25% of r²SCAN's gap), and rose at one, by 0.4. A site then also starts from the whole cell's other minima, which lowered about one in eight, by a median of 0.3 eV and up to 1.2. Others may be missed by as much. In cells eight times as large, 20 forms with two electrons trapped beside one H were relaxed again too. Five of the nine whose filled level lay over r²SCAN's conduction edge or within 0.3 eV of it gave them to the band, but none of 11 deeper ones. With their electrons kept, their levels moved by 0.05 eV (root mean square; 3% of r²SCAN's gap). With the hydroxyl, 13 r²SCAN levels differed in VASP by 0.02 eV (2% of the gap), and 11 lay on average 0.57 eV over the RPA's, HSE06's 0.36 over, DD-PBE0's 0.04 under and HISS's 0.06 over (19, 12, 1 and 2% of G₀W₀'s gap). The correction for images puts its whole charge at the H, which by a model of two point charges lowers its level by about 0.02 eV.", "lab_check": "We found no measured thermodynamic level or formation energy of this defect in an amorphous film, so those and their trends with composition are unchecked. r²SCAN and HSE06 make H a shallow donor in crystalline ZnO, In₂O₃ and β-Ga₂O₃, as H or muonium is observed to be, while DD-PBE0 and HISS put its (+1/−1) level 0.3 eV under β-Ga₂O₃'s conduction edge. In dense amorphous InGaZnO₄ each method makes the lowest H⁺ stabler than the lowest H⁻ up to the conduction edge, in all eight cells, and in HSE06 no neutral atom was stable at any of 58 sites, as measured carriers and muons imply. A hydroxyl beside two trapped electrons, which was searched after that check, is stabler than the cell's lowest H⁺ at the edge in one of them in DD-PBE0 and HISS, and in none in r²SCAN or HSE06. With no bar set, H⁻'s filled level there (at the 50 or so sites where it stood out from the valence band) was on average 27% shallower in HSE06 than a measured state that grows with H but may be OH's, and 3 to 6% deeper in HISS and DD-PBE0. Five of hydrogen's harmonic wavenumbers in crystalline ZnO and In₂O₃ were 5.3% from measured ones in r²SCAN (root mean square, with the stretches' anharmonicity taken out), which just misses our bar of 5%. HSE06's gap of amorphous InGaZnO₄ is 21% under measured ones, and DD-PBE0's and HISS's are 8 to 9% over.", "cell": {"atoms": "In60 Zn12 O102", "side_Å": 13.24, "film's_density_g/cm³": 6.63}, "site": "cell 5, site 153, an O that was chosen at random, apart from its cell's others", "cell's_gap_eV": {"r²SCAN": 0.74, "HSE06": 1.79, "DD-PBE0": 2.41, "HISS": 2.68, "HSE06, relaxed": 1.85}, "calculated_static_permittivity_in_the_correction": 15.4, "charges": [{"charge": "+1", "starting_structures": "57, of which 26 went to another place or bonding", "hydrogen_is": "a hydroxyl", "hydrogen": [{"nearest_O_Å": 1.007, "next_O_Å": 1.57, "between_those_O_Å": 2.54, "nearest_O's_metals": "In at 2.26 Å (6 O), In at 2.30 Å (5 O), In at 2.33 Å (6 O)", "Bader_charge_e": 0.63}], "from_the_chosen_site_Å": 0.97, "film's_change": {"furthest_move": "O by 0.86 Å", "move_over_0.5_Å": "2 O", "bonds_broken": "1 Zn–O", "bonds_made": "1 Zn–O"}, "atoms_within_3.5_Å_xyz": "H 0.00 0.00 0.00; O -0.08 -0.45 -0.90; O -0.38 0.81 1.29; In -2.37 -0.06 -1.09; O 2.13 -0.80 1.27; In 1.14 -2.39 -0.68; In 0.54 0.92 -2.59; In -1.02 2.63 0.54; In 1.33 0.57 2.60; In -1.81 -0.26 2.43; O 2.54 0.85 -1.85; O 0.08 2.82 -1.69; O -2.43 2.06 -0.90; O -0.21 -3.27 0.65; In 3.42 0.10 -0.12; O -3.31 0.17 0.89; O -1.49 0.11 -3.14", "H's_wavenumbers_cm⁻¹": [2889, 1137, 1059], "formation_energy_eV": {"r²SCAN": -1.78, "HSE06": -1.67, "DD-PBE0": -1.39, "HISS": -1.37, "HSE06, relaxed": -1.61}, "of_which_the_images'_correction_in_r²SCAN_eV": 0.09, "to_add_for_a_free_energy_eV": {"for its H, against 0.05 bar of H₂": {"100 °C": 0.43}}}, {"charge": "0", "searched_without": "any start from the hydroxyl beside trapped electrons, which with one electron may be a form too, and the lowest", "starting_structures": "2, of which 1 trapped their charge elsewhere in the film and 1 gave electrons to the conduction band", "no_form": "r²SCAN found none here, and the hybrids weren't tried."}, {"charge": "−1", "searched_as": "H⁻ on metal", "starting_structures": "45, of which 2 went to another place or bonding and 19 gave electrons to the conduction band", "hydrogen_is": "H on metal", "hydrogen": [{"nearest_O_Å": 2.694, "its_metals": "In at 1.87 Å (4 O), In at 1.99 Å (5 O)", "Bader_charge_e": -0.45}], "from_the_chosen_site_Å": 3.37, "film's_change": {"furthest_move": "O by 1.06 Å", "move_over_0.5_Å": "2 O", "bonds_broken": "1 In–O and 1 Zn–O", "bonds_made": "1 Zn–O"}, "atoms_within_3.5_Å_xyz": "H 0.00 0.00 0.00; In 1.01 -1.26 -0.95; In -0.76 -1.05 1.52; Zn 1.93 0.79 1.66; O 2.65 -0.43 0.23; O 0.08 -2.68 0.41; O -1.18 0.84 2.33; O -2.62 -0.88 0.37; O 1.63 1.65 -1.79; O 0.66 -0.70 -2.91; O 1.20 2.66 1.18; O 1.10 -0.64 2.92; In -3.04 1.01 -0.26; O -1.94 2.65 -0.05; O -1.78 -2.04 -1.91; In -0.82 2.86 1.73; O -1.88 1.23 -2.64", "H's_wavenumbers_cm⁻¹": [1359, 1060, 604], "highest_filled_Kohn–Sham_level_with_over_8%_on_H,_where_near_or_over_the_valence_edge_eV": {"HSE06": -1.81, "DD-PBE0": -2.44, "HISS": -2.65, "HSE06, relaxed": -1.89}, "formation_energy_eV": {"r²SCAN": 1.01, "HSE06": 0.9, "DD-PBE0": 0.61, "HISS": 0.46, "HSE06, relaxed": 0.87}, "of_which_the_images'_correction_in_r²SCAN_eV": 0.09, "to_add_for_a_free_energy_eV": {"for its H, against 0.05 bar of H₂": {"100 °C": 0.3}}}, {"charge": "−1", "searched_as": "a hydroxyl beside two trapped electrons", "starting_structures": "101, of which 11 went to another place or bonding, 68 gave electrons to the conduction band and 2 trapped their charge elsewhere in the film", "hydrogen_is": "a hydroxyl", "hydrogen": [{"nearest_O_Å": 0.996, "next_O_Å": 1.64, "between_those_O_Å": 2.6, "nearest_O's_metals": "In at 2.28 Å (6 O), In at 2.29 Å (6 O), In at 2.45 Å (6 O)", "Bader_charge_e": 0.61}], "trapped_electrons": {"of_the_highest_filled_level": "In with 3 O has 26% (and gains 0.79 e), In with 5 O has 7% (and gains 0.18 e)", "closest_of_those_metals": "In–In at 2.82 Å, against 3.41 in the perfect film"}, "from_the_chosen_site_Å": 1.0, "film's_change": {"furthest_move": "In by 1.29 Å", "move_over_0.5_Å": "1 In and 2 O", "bonds_broken": "3 In–O", "bonds_made": "3 In–O"}, "atoms_within_3.5_Å_xyz": "H 0.00 0.00 0.00; O -0.10 -0.44 -0.89; O -0.36 0.81 1.38; In -2.36 -0.13 -1.07; O 1.63 -1.69 1.45; In -1.02 2.55 0.55; In 1.25 -2.45 -0.54; In 0.53 0.88 -2.63; In 1.58 0.26 2.34; In -1.74 -0.30 2.48; In 2.77 1.30 0.01; O -2.42 2.00 -0.90; O 0.09 2.78 -1.76; O 2.59 0.86 -2.04; O -3.34 0.11 0.91; O -1.47 0.06 -3.15", "H's_wavenumbers_cm⁻¹": [3094, 1069, 1013], "trapped_electrons'_Kohn–Sham_level_eV": {"r²SCAN": 0.0, "HSE06": -0.47, "DD-PBE0": -1.07, "HISS": -0.92, "HSE06, relaxed": -0.64}, "formation_energy_eV": {"r²SCAN": 0.09, "HSE06": -0.12, "DD-PBE0": -0.4, "HISS": -0.45, "HSE06, relaxed": -0.16}, "of_which_the_images'_correction_in_r²SCAN_eV": 0.07, "to_add_for_a_free_energy_eV": {"for its H, against 0.05 bar of H₂": {"100 °C": 0.44}}, "relaxed_at_+1,_in_r²SCAN_at_the_lower_cutoff": {"over_the_form_given_at_+1_eV": 0.1, "film's_furthest_atom_from_its_first_place_Å": 1.25}}], "level_(+1/−1)_from_the_conduction_edge_eV": {"r²SCAN": 0.93, "HSE06": 0.78, "DD-PBE0": 0.5, "HISS": 0.46, "HSE06, relaxed": 0.72}, "that_level_with_each_form_at_−1_eV": {"searched as H⁻ on metal": {"r²SCAN": 1.39, "HSE06": 1.29, "DD-PBE0": 1.0, "HISS": 0.91, "HSE06, relaxed": 1.24}, "searched as a hydroxyl beside two trapped electrons": {"r²SCAN": 0.93, "HSE06": 0.78, "DD-PBE0": 0.5, "HISS": 0.46, "HSE06, relaxed": 0.72}}, "stable_charge_at_the_conduction_edge,_before_any_hop": {"r²SCAN": "+1", "HSE06": "+1", "DD-PBE0": "+1", "HISS": "+1", "HSE06, relaxed": "+1"}, "those_methods_agree_on_it": true, "notes": ["In the second form at −1, in r²SCAN, the highest filled level lies over the conduction edge or within 0.3 eV of it, so in a larger cell the band may take its electrons.", "In the second form at −1, the film doesn't go back once the defect is undone, but in r²SCAN stays 0.14 eV over where it began."], "note_on_the_runs": "A run of rough relaxations has up to four, with the time of all and the steps of the longest.", "run_times": ["rough r²SCAN relaxations of a search, in our DFT code, 32 runs (174 to 175 atoms): 66 to 630 s each on 8 vCPUs (AMD EPYC, Intel Xeon).", "relaxations with a learned potential, and not DFT, 2 runs (175 atoms): 7 to 8 s each on one shared H100.", "r²SCAN relaxation and single point, in our DFT code, 5 runs (174 to 175 atoms): 204 to 316 s each on 8 vCPUs (AMD EPYC).", "single points in HSE06, DD-PBE0, HISS, with the search for lower states, in our DFT code, 3 runs (174 to 175 atoms): 46 to 66 s each on one H200.", "HSE06 relaxation and single point, in our DFT code, 3 runs (174 to 175 atoms): 20 to 21 s each on one H200.", "r²SCAN force constants by finite differences, in our DFT code, 3 runs (175 atoms): 216 to 904 s each on 8 vCPUs (AMD EPYC, Intel Xeon).", "the molecule H₂ in each method, in our DFT code (2 atoms): 63 s on one H200.", "rough r²SCAN relaxations of a search, in our DFT code, 28 runs (174 to 175 atoms): 113 to 2,932 s each on 4 vCPUs (AMD EPYC, Intel Xeon).", "single points in HSE06, DD-PBE0, HISS, with the search for lower states, in our DFT code (175 atoms): 51 s on one H100.", "HSE06 relaxation and single point, in our DFT code (175 atoms): 32 s on one H100.", "single points in r²SCAN, HSE06, DD-PBE0, HISS, with the search for lower states, in our DFT code (174 atoms): 153 s on one H200.", "single points in HSE06, with the search for lower states, in our DFT code (174 atoms): 43 s on one H200."]}